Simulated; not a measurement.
{"material": "Re on Cd₂SeTe(110)", "family": "semiconductors under one contact", "design": {"semiconductor": "Cd2SeTe", "face": "(110)", "contact": "Re"}, "name": "Re on Cd₂SeTe(110)", "semiconductor": "Cd2SeTe", "semiconductor_face": "(110)", "contact": "Re", "contact_structure": "hcp", "contact_space_group": "P6_3/mmc", "spin": "none, so any magnetic order is left out", "terminating_element": null, "segregated_element": null, "method": "Periodic cells of alternating semiconductor and contact, each with two interfaces and its own orientation of the contact, which takes the strain. The learned potential PET-MAD chose each cell's endings and arrangement. Our DFT code then relaxed all but the semiconductor's middle in r²SCAN (PAW, 480 eV). A barrier joins r²SCAN's Fermi level to the bulk's HSE06 band edges through the electrostatic potential in that middle, with spin–orbit coupling in the valence edge. It and the interface energy are means of the cell's two interfaces. The interface energy is against the bulk semiconductor and the strained contact, whose strain energy is the learned potential's, at the chemical potentials given, which are in the middle of any range that is left free, and against the pure element for any added atoms. That with no reservoir has each cell at the potentials that favour it least, of those that the two crystals allow with the difference between the two mixed elements held as given. A relaxation has settled once its forces are under 0.12 eV/Å and the next step promises under 0.03 eV, or once they are under 0.35 eV/Å and two steps have gained under 0.03 eV.", "check_against_measurements": {"summary": "The calculated electron barriers were compared with 84 published values, for cleanly laid metals and a few silicides on 16 semiconductors, and their difference between two semiconductors under one contact was 0.42 eV off (root mean square), or 0.38 eV without two partly finished cases. Diamond, SiC, GaN and ZnO were then set aside, as their barriers had been 0.6 to 1.2 eV off in separate checks of changing the contact, and on the other eleven it was 0.30 eV off, against 0.58 eV for predicting none, with barriers that were 0.16 eV too low on average, and nearly 0.4 eV on ZnS, ZnTe and CdTe. The difference between two contacts on one III–V crystal was worse than predicting none, and so was that between two nitrides or other such compounds on Si or Ge. On Ge, counting a later comparison, six of the seven contacts that were calculated under 0.35 eV measure 0.49 to 0.60. The ordered alloys, InAs, GaSb, AlSb, AlP, BP, BAs, BeTe, CdSe, the polar faces of CdS, compound contacts on any of these but Si and Ge, hole barriers, interface energies and the effect of changing the face are unchecked.", "properties": {"electron barrier": {"bar": "missed, with an error in a change of 0.42 eV, against a bar of 0.40 and 1.50 for predicting no change, once two partly finished cases are counted", "least_change_taken_as_resolved": "0.45 eV"}}, "failed": {"a barrier's change between two contacts on one III–V crystal": "an error in a change of 0.22 eV, against a bar of 0.40 and 0.17 for predicting no change", "a barrier's change between two nitrides or other such compounds on Si or Ge": "an error in a change of 0.36 eV, against a bar of 0.40 and 0.26 for predicting no change"}}, "notes": ["every interface is clean and at 0 K; the search lets the outer 3 to 4 Å of each crystal mix, which for a reactive metal can take up most or all of the contact, as that may be only 11 Å thick", "the search is short and can miss the lowest arrangement, and the barriers have no image lowering or band bending", "the k-mesh is shifted to leave out the zone's centre, so states at a band's very edge aren't sampled; a negative barrier means that the Fermi level lies in the band, and its size is rough", "VASP supplied the band edges' small steps from the k-mesh to the true extrema, and the spin–orbit shift", "the two mixed elements' chemical potentials differ as the energies of formation of CdSe and CdTe do, or as nearly as the contact allows", "Cd₂SeTe is an ordered crystal, which stands for the alloy with equal parts", "a parent compound's calculated gap is 0.2 to 0.4 eV too narrow, so this crystal's is probably narrower than the real alloy's"], "caution": "Some of these results are doubtful; see the notes after them.", "electron_barrier_eV": -0.37, "hole_barrier_eV": 1.47, "hse06_band_gap_eV": 1.1, "interface_energy_J_per_m2": 1.55, "interface_energy_with_no_reservoir_J_per_m2": 1.9, "values_are": "means over the cells", "cells_without_a_result": 0, "barrier_standard_error_eV": 0.19, "barrier_standard_error_is": "from the difference between a cell's two interfaces", "chemical_potentials_against_the_elements_eV": {"Cd": -0.55, "Se": -0.95, "Te": -0.55, "Re": 0.0}, "cells": [{"contact_face": "(10-11)", "contact_strains_percent": [6.1, -3.9], "area_angstrom2": 56.9, "formula": "Cd19Re56Se14Te12", "electron_barrier_eV": -0.45, "hole_barrier_eV": 1.55, "interface_energy_J_per_m2": 1.53, "rough_electron_barriers_at_the_semiconductors_upper_and_lower_faces_from_the_field_in_its_middle_eV": [-0.07, -0.83], "k_mesh": [4, 4, 1], "largest_force_eV_per_angstrom": 0.113, "relaxation_settled": true, "thickest_mixed_layer_angstrom": 0.0, "contact_atoms": 56, "contact_atoms_over_3.6_angstrom_from_the_semiconductors": 37, "structure_from_the_learned_potential": {"lattice_angstrom": [[0.0, 6.324, 0.0], [-9.002, 0.0, 0.0], [-3.942, 0.84, 41.268]], "species": ["Re", "Re", "Re", "Re", "Re", "Re", "Re", "Re", "Re", "Re", "Re", "Re", "Re", "Re", "Re", "Re", "Se", "Se", "Se", "Te", "Cd", "Te", "Te", "Cd", "Cd", "Se", "Cd", "Se", "Cd", "Cd", "Te", "Cd", "Te", "Se", "Cd", "Se", "Cd", "Cd", "Te", "Cd", "Te", "Se", "Cd", "Se", "Cd", "Cd", "Te", "Cd", "Te", "Se", "Cd", "Se", "Cd", "Cd", "Cd", "Te", "Te", "Te", "Se", "Se", "Se", "Re", "Re", "Re", "Re", "Re", "Re", "Re", "Re", "Re", "Re", "Re", "Re", "Re", "Re", "Re", "Re", "Re", "Re", "Re", "Re", "Re", "Re", "Re", "Re", "Re", "Re", "Re", "Re", "Re", "Re", "Re", "Re", "Re", "Re", "Re", "Re", "Re", "Re", "Re", "Re"], "cartesian_positions_angstrom": [[-5.327, 3.781, -16.542], [-0.776, 0.654, -16.436], [-7.544, 5.388, -16.436], [-3.056, 2.212, -16.443], [-0.316, 3.322, -16.18], [-4.865, 0.149, -16.172], [-7.082, 1.686, -16.157], [-2.561, 4.877, -16.113], [-7.127, 3.666, -14.466], [-2.674, 0.49, -14.405], [-4.834, 2.142, -14.333], [-0.303, 5.258, -14.263], [-4.537, 4.703, -14.261], [-2.251, 3.157, -14.178], [-0.081, 1.678, -14.142], [-6.723, 0.038, -14.065], [-4.611, 0.252, -12.624], [-1.275, 0.367, -12.383], [-7.743, 4.858, -12.307], [-3.807, 3.396, -12.038], [-7.18, 2.039, -12.04], [-6.768, 1.636, -9.249], [-2.187, 1.747, -9.183], [-4.408, 0.292, -8.53], [-0.044, 0.241, -8.404], [-4.522, 4.717, -6.748], [-6.746, 3.22, -6.811], [-0.002, 4.649, -6.681], [-2.29, 3.187, -6.793], [-4.501, 6.213, -4.5], [-6.751, 1.58, -4.5], [0.0, 6.213, -4.5], [-2.25, 1.58, -4.5], [-4.501, 4.744, -2.25], [-6.751, 3.273, -2.25], [0.0, 4.744, -2.25], [-2.25, 3.273, -2.25], [-4.501, 6.213, 0.0], [-6.751, 1.58, 0.0], [0.0, 6.213, 0.0], [-2.25, 1.58, 0.0], [-4.501, 4.744, 2.25], [-6.751, 3.273, 2.25], [0.0, 4.744, 2.25], [-2.25, 3.273, 2.25], [-4.501, 6.213, 4.5], [-6.751, 1.58, 4.5], [0.0, 6.213, 4.5], [-2.25, 1.58, 4.5], [-4.481, 4.665, 6.676], [-6.74, 3.186, 6.858], [0.002, 4.668, 6.682], [-2.236, 3.16, 6.884], [-4.467, 0.335, 8.359], [-0.007, 0.331, 8.379], [-6.735, 1.665, 9.208], [-2.241, 1.686, 9.281], [-5.221, 3.519, 12.243], [-7.864, 0.37, 12.619], [-4.37, 0.34, 12.812], [-1.818, 4.758, 12.809], [-8.875, 5.129, 14.319], [-2.228, 0.531, 14.357], [-6.716, 3.682, 14.4], [-4.399, 2.18, 14.451], [-4.007, 4.739, 14.448], [-6.281, 0.031, 14.564], [-8.631, 1.566, 14.654], [-1.809, 3.075, 14.7], [-1.845, 5.123, 16.348], [-4.087, 0.343, 16.345], [-6.375, 1.946, 16.342], [-8.63, 3.542, 16.44], [-5.881, 4.618, 16.641], [-8.134, 6.196, 16.679], [-3.588, 3.053, 16.742], [-1.388, 1.416, 16.755], [-8.215, 1.853, 18.499], [-1.464, 3.438, 18.507], [-3.717, 5.042, 18.504], [-5.972, 0.27, 18.475], [-0.968, 6.041, 18.809], [-3.22, 1.326, 18.813], [-5.467, 2.904, 18.8], [-7.696, 4.492, 18.824], [-1.085, 1.718, 20.567], [-3.337, 3.307, 20.583], [-5.578, 4.89, 20.584], [-7.828, 0.15, 20.59], [-2.808, 5.939, 20.917], [-5.063, 1.195, 20.9], [-7.296, 2.784, 20.913], [-0.549, 4.356, 20.92], [-2.924, 1.608, 22.679], [-5.173, 3.177, 22.676], [-7.415, 4.771, 22.683], [-0.68, 0.019, 22.672], [-4.673, 5.823, 23.004], [-6.913, 1.07, 23.003], [-0.177, 2.623, 22.976], [-2.43, 4.238, 23.006]]}, "structure_relaxed_in_r2scan": {"lattice_angstrom": [[0.0, 6.324, 0.0], [-9.002, 0.0, 0.0], [-3.953, 0.816, 41.305]], "species": ["Re", "Re", "Re", "Re", "Re", "Re", "Re", "Re", "Re", "Re", "Re", "Re", "Re", "Re", "Re", "Re", "Se", "Se", "Se", "Te", "Cd", "Te", "Te", "Cd", "Cd", "Se", "Cd", "Se", "Cd", "Cd", "Te", "Cd", "Te", "Se", "Cd", "Se", "Cd", "Cd", "Te", "Cd", "Te", "Se", "Cd", "Se", "Cd", "Cd", "Te", "Cd", "Te", "Se", "Cd", "Se", "Cd", "Cd", "Cd", "Te", "Te", "Te", "Se", "Se", "Se", "Re", "Re", "Re", "Re", "Re", "Re", "Re", "Re", "Re", "Re", "Re", "Re", "Re", "Re", "Re", "Re", "Re", "Re", "Re", "Re", "Re", "Re", "Re", "Re", "Re", "Re", "Re", "Re", "Re", "Re", "Re", "Re", "Re", "Re", "Re", "Re", "Re", "Re", "Re", "Re"], "cartesian_positions_angstrom": [[-5.27, 3.843, -16.567], [-0.741, 0.698, -16.414], [-7.538, 5.449, -16.419], [-3.041, 2.267, -16.422], [-0.385, 3.321, -16.267], [-4.947, 0.181, -16.193], [-7.12, 1.752, -16.216], [-2.631, 4.907, -16.233], [-7.191, 3.657, -14.516], [-2.728, 0.466, -14.478], [-4.854, 2.165, -14.358], [-0.365, 5.187, -14.272], [-4.559, 4.69, -14.286], [-2.266, 3.321, -14.169], [-0.135, 1.71, -14.164], [-6.783, 0.084, -14.083], [-4.638, 0.28, -12.682], [-1.307, 0.371, -12.454], [-7.765, 4.871, -12.335], [-3.856, 3.385, -12.021], [-7.172, 2.063, -12.088], [-6.745, 1.598, -9.227], [-2.161, 1.704, -9.201], [-4.388, 0.256, -8.541], [-0.015, 0.217, -8.388], [-4.493, 4.7, -6.723], [-6.717, 3.198, -6.85], [0.018, 4.627, -6.651], [-2.266, 3.167, -6.835], [-4.501, 6.213, -4.5], [-6.751, 1.58, -4.5], [0.0, 6.213, -4.5], [-2.25, 1.58, -4.5], [-4.501, 4.744, -2.25], [-6.751, 3.273, -2.25], [0.0, 4.744, -2.25], [-2.25, 3.273, -2.25], [-4.501, 6.213, 0.0], [-6.751, 1.58, 0.0], [0.0, 6.213, 0.0], [-2.25, 1.58, 0.0], [-4.501, 4.744, 2.25], [-6.751, 3.273, 2.25], [0.0, 4.744, 2.25], [-2.25, 3.273, 2.25], [-4.501, 6.213, 4.5], [-6.751, 1.58, 4.5], [0.0, 6.213, 4.5], [-2.25, 1.58, 4.5], [-4.481, 4.666, 6.672], [-6.737, 3.19, 6.879], [-0.008, 4.65, 6.658], [-2.249, 3.145, 6.919], [-4.479, 0.312, 8.397], [-0.022, 0.304, 8.365], [-6.759, 1.643, 9.201], [-2.241, 1.656, 9.299], [-5.198, 3.586, 12.202], [-7.817, 0.355, 12.654], [-4.312, 0.345, 12.824], [-1.773, 4.773, 12.796], [-8.816, 5.091, 14.3], [-2.165, 0.569, 14.316], [-6.738, 3.587, 14.339], [-4.381, 2.224, 14.42], [-4.036, 4.772, 14.468], [-6.229, 0.108, 14.627], [-8.609, 1.633, 14.634], [-1.777, 3.099, 14.688], [-1.791, 5.125, 16.346], [-4.008, 0.389, 16.353], [-6.322, 1.969, 16.415], [-8.558, 3.572, 16.496], [-5.933, 4.614, 16.588], [-8.188, 6.194, 16.64], [-3.667, 3.044, 16.708], [-1.472, 1.4, 16.738], [-8.159, 1.849, 18.499], [-1.409, 3.459, 18.486], [-3.656, 5.059, 18.483], [-5.911, 0.268, 18.473], [-1.04, 6.059, 18.791], [-3.3, 1.331, 18.811], [-5.539, 2.918, 18.81], [-7.79, 4.503, 18.81], [-1.007, 1.737, 20.572], [-3.239, 3.342, 20.585], [-5.476, 4.922, 20.599], [-7.731, 0.179, 20.614], [-2.929, 5.946, 20.899], [-5.184, 1.204, 20.888], [-7.436, 2.775, 20.893], [-0.676, 4.364, 20.913], [-2.876, 1.614, 22.696], [-5.113, 3.191, 22.69], [-7.378, 4.767, 22.66], [-0.613, 0.039, 22.707], [-4.786, 5.819, 22.989], [-7.004, 1.109, 23.017], [-0.286, 2.62, 22.979], [-2.52, 4.252, 23.014]]}}, {"contact_face": "(0001)", "contact_strains_percent": [6.9, 1.1], "area_angstrom2": 113.9, "formula": "Cd52Re128Se28Te28", "electron_barrier_eV": -0.29, "hole_barrier_eV": 1.38, "interface_energy_J_per_m2": 1.56, "k_mesh": [4, 2, 1], "largest_force_eV_per_angstrom": 0.091, "relaxation_settled": true, "thickest_mixed_layer_angstrom": 0.0, "contact_atoms": 128, "contact_atoms_over_3.6_angstrom_from_the_semiconductors": 96, "structure_from_the_learned_potential": {"lattice_angstrom": [[4.501, 6.324, 0.0], [-13.502, 6.324, 0.0], [1.305, 1.288, 47.125]], "species": ["Re", "Re", "Re", "Re", "Re", "Re", "Re", "Re", "Re", "Re", "Re", "Re", "Re", "Re", "Re", "Re", "Re", "Re", "Re", "Re", "Re", "Re", "Re", "Re", "Re", "Re", "Re", "Re", "Re", "Re", "Re", "Re", "Se", "Se", "Te", "Te", "Te", "Te", "Cd", "Cd", "Cd", "Cd", "Cd", "Se", "Se", "Cd", "Se", "Cd", "Se", "Cd", "Te", "Te", "Te", "Cd", "Cd", "Cd", "Te", "Cd", "Se", "Cd", "Se", "Cd", "Se", "Cd", "Se", "Cd", "Cd", "Te", "Cd", "Te", "Cd", "Te", "Cd", "Te", "Se", "Cd", "Se", "Cd", "Se", "Cd", "Se", "Cd", "Cd", "Te", "Cd", "Te", "Cd", "Te", "Cd", "Te", "Se", "Cd", "Se", "Cd", "Se", "Cd", "Se", "Cd", "Cd", "Te", "Cd", "Te", "Cd", "Te", "Cd", "Te", "Se", "Cd", "Se", "Cd", "Se", "Cd", "Se", "Cd", "Cd", "Cd", "Cd", "Te", "Cd", "Te", "Te", "Te", "Cd", "Cd", "Se", "Se", "Se", "Se", "Cd", "Cd", "Cd", "Cd", "Cd", "Cd", "Te", "Te", "Te", "Te", "Se", "Se", "Re", "Re", "Re", "Re", "Re", "Re", "Re", "Re", "Re", "Re", "Re", "Re", "Re", "Re", "Re", "Re", "Re", "Re", "Re", "Re", "Re", "Re", "Re", "Re", "Re", "Re", "Re", "Re", "Re", "Re", "Re", "Re", "Re", "Re", "Re", "Re", "Re", "Re", "Re", "Re", "Re", "Re", "Re", "Re", "Re", "Re", "Re", "Re", "Re", "Re", "Re", "Re", "Re", "Re", "Re", "Re", "Re", "Re", "Re", "Re", "Re", "Re", "Re", "Re", "Re", "Re", "Re", "Re", "Re", "Re", "Re", "Re", "Re", "Re", "Re", "Re", "Re", "Re", "Re", "Re", "Re", "Re", "Re", "Re", "Re", "Re", "Re", "Re", "Re", "Re", "Re", "Re", "Re", "Re", "Re", "Re"], "cartesian_positions_angstrom": [[-0.097, 6.988, -18.144], [-2.914, 6.197, -18.144], [-1.766, 1.468, -18.131], [-5.748, 5.377, -18.117], [-10.49, 6.596, -18.114], [-4.903, 8.165, -18.123], [-8.816, 12.125, -18.11], [-2.063, 8.974, -18.12], [1.87, 5.012, -18.111], [-9.67, 9.342, -18.1], [-6.845, 10.144, -18.095], [-7.689, 7.381, -18.09], [-0.957, 4.205, -18.095], [-3.728, 3.431, -18.091], [-8.522, 4.609, -18.068], [1.049, 2.244, -18.072], [-3.251, 7.819, -16.121], [-0.441, 8.562, -16.098], [-0.204, 1.066, -16.069], [-4.062, 5.059, -16.072], [1.534, 6.673, -16.083], [-8.003, 8.993, -16.054], [-11.668, 5.456, -16.055], [-8.903, 6.216, -16.042], [0.723, 3.879, -16.056], [-10.068, 10.906, -16.049], [-1.348, 5.791, -16.052], [-6.068, 7.024, -16.042], [-5.291, 9.71, -16.028], [-10.87, 8.269, -15.923], [-6.903, 4.23, -15.942], [-2.16, 3.103, -15.902], [-2.571, 4.787, -14.072], [2.212, 3.571, -14.043], [-1.985, 8.597, -13.846], [-10.512, 6.665, -13.802], [-6.508, 8.603, -13.802], [-1.76, 1.414, -13.771], [-8.73, 11.724, -13.688], [0.236, 5.892, -13.676], [-8.506, 4.592, -13.642], [-5.466, 5.621, -13.634], [-2.279, 3.432, -11.467], [-0.003, 4.908, -11.25], [-4.636, 4.824, -11.22], [2.235, 3.452, -11.226], [-8.936, 11.096, -11.162], [-6.728, 9.614, -11.064], [-8.895, 4.571, -11.025], [-6.651, 3.13, -10.996], [-2.251, 1.722, -9.169], [-11.238, 7.949, -9.125], [-6.764, 7.886, -8.921], [-4.563, 6.165, -8.904], [-9.011, 6.247, -8.934], [0.11, 6.245, -8.904], [-2.247, 7.75, -8.871], [4.475, 6.344, -8.958], [-9.026, 4.739, -6.746], [-6.79, 9.634, -6.69], [-4.508, 4.68, -6.718], [-6.784, 3.268, -6.716], [-9.026, 11.112, -6.791], [2.279, 3.23, -6.763], [0.039, 4.71, -6.748], [-2.226, 3.238, -6.76], [-9.002, 6.213, -4.5], [-6.751, 7.905, -4.5], [-4.501, 6.213, -4.5], [-2.25, 7.905, -4.5], [-9.002, 12.537, -4.5], [-11.252, 7.905, -4.5], [0.0, 6.213, -4.5], [-2.25, 1.58, -4.5], [-9.002, 4.744, -2.25], [-6.751, 9.598, -2.25], [-4.501, 4.744, -2.25], [-6.751, 3.273, -2.25], [-9.002, 11.068, -2.25], [2.25, 3.273, -2.25], [0.0, 4.744, -2.25], [-2.25, 3.273, -2.25], [-9.002, 6.213, 0.0], [-6.751, 7.905, 0.0], [-4.501, 6.213, 0.0], [-2.25, 7.905, 0.0], [-9.002, 12.537, 0.0], [-11.252, 7.905, 0.0], [0.0, 6.213, 0.0], [-2.25, 1.58, 0.0], [-9.002, 4.744, 2.25], [-6.751, 9.598, 2.25], [-4.501, 4.744, 2.25], [-6.751, 3.273, 2.25], [-9.002, 11.068, 2.25], [2.25, 3.273, 2.25], [0.0, 4.744, 2.25], [-2.25, 3.273, 2.25], [-9.002, 6.213, 4.5], [-6.751, 7.905, 4.5], [-4.501, 6.213, 4.5], [-2.25, 7.905, 4.5], [-9.002, 12.537, 4.5], [-11.252, 7.905, 4.5], [0.0, 6.213, 4.5], [-2.25, 1.58, 4.5], [-9.026, 4.791, 6.792], [-6.723, 9.558, 6.764], [-4.518, 4.739, 6.744], [-6.789, 3.317, 6.687], [-8.961, 11.04, 6.744], [2.281, 3.236, 6.763], [-0.003, 4.681, 6.715], [-2.276, 3.263, 6.723], [-9.044, 6.361, 8.954], [-4.5, 6.252, 8.928], [-8.881, 12.579, 8.896], [-2.24, 1.442, 8.895], [-0.041, 6.16, 8.903], [-2.244, 7.885, 8.91], [-6.736, 7.943, 9.118], [-11.257, 8.072, 9.176], [-6.706, 3.334, 11.001], [-2.151, 3.141, 11.033], [-4.375, 4.614, 11.047], [-8.944, 4.769, 11.149], [-8.971, 11.233, 11.23], [-0.145, 4.854, 11.238], [-6.746, 9.715, 11.276], [2.211, 3.526, 11.451], [-13.177, 6.13, 13.543], [-1.111, 5.725, 13.611], [-3.945, 4.89, 13.638], [-8.579, 5.284, 13.674], [-6.056, 7.025, 13.723], [-10.736, 8.02, 13.722], [-1.983, 8.971, 13.848], [-1.798, 2.071, 13.847], [1.833, 5.078, 14.145], [-6.826, 10.285, 14.109], [3.18, 6.348, 15.869], [2.316, 3.408, 15.913], [-6.393, 8.588, 15.906], [-1.591, 7.408, 16.022], [-2.461, 4.699, 16.026], [-4.485, 6.664, 16.011], [-3.586, 9.462, 16.017], [-5.301, 3.858, 16.028], [-7.201, 5.93, 16.025], [-12.014, 7.123, 16.044], [-8.4, 10.66, 16.048], [0.335, 5.52, 16.067], [-10.103, 5.072, 16.06], [-9.268, 7.825, 16.064], [-3.33, 1.971, 16.098], [-0.514, 2.784, 16.111], [-4.816, 8.282, 18.046], [-5.636, 5.513, 18.08], [-9.603, 9.464, 18.064], [-1.697, 1.564, 18.098], [1.986, 5.138, 18.079], [-2.839, 6.304, 18.088], [-7.596, 7.508, 18.082], [-2.001, 9.065, 18.093], [-8.76, 12.244, 18.078], [1.135, 2.375, 18.103], [-10.436, 6.701, 18.098], [-8.446, 4.721, 18.093], [-6.789, 10.249, 18.1], [-3.681, 3.55, 18.115], [-0.86, 4.348, 18.142], [-0.019, 7.108, 18.134], [-2.462, 4.721, 20.338], [-3.293, 1.954, 20.32], [0.383, 5.511, 20.309], [-4.437, 6.697, 20.307], [-5.29, 3.921, 20.317], [-1.625, 7.476, 20.325], [-7.243, 5.905, 20.304], [-3.593, 9.452, 20.303], [-9.209, 7.882, 20.309], [-10.061, 5.104, 20.303], [-6.39, 8.669, 20.313], [2.333, 3.541, 20.312], [-12.034, 7.083, 20.32], [-8.372, 10.648, 20.294], [-0.484, 2.739, 20.312], [3.164, 6.298, 20.321], [-3.674, 3.548, 22.458], [-0.011, 7.108, 22.462], [-0.848, 4.343, 22.46], [-5.64, 5.525, 22.457], [-1.99, 9.081, 22.462], [-2.834, 6.319, 22.46], [-8.452, 4.733, 22.451], [-4.796, 8.292, 22.464], [-10.417, 6.71, 22.456], [-6.767, 10.268, 22.455], [-7.608, 7.503, 22.45], [1.122, 2.366, 22.459], [-8.728, 12.242, 22.464], [-9.57, 9.478, 22.463], [-1.694, 1.576, 22.471], [1.966, 5.132, 22.47], [-2.457, 4.713, 24.636], [-3.299, 1.949, 24.652], [0.363, 5.504, 24.645], [-4.432, 6.686, 24.65], [-5.271, 3.922, 24.646], [-1.617, 7.48, 24.648], [-7.246, 5.9, 24.64], [-3.59, 9.456, 24.652], [-9.205, 7.875, 24.652], [-10.054, 5.108, 24.648], [-6.404, 8.664, 24.646], [2.327, 3.529, 24.646], [-12.018, 7.086, 24.652], [-8.362, 10.64, 24.655], [-0.479, 2.74, 24.649], [3.171, 6.294, 24.652], [-3.66, 3.555, 26.794], [-0.005, 7.093, 26.781], [-0.853, 4.344, 26.779], [-5.649, 5.522, 26.779], [-1.98, 9.086, 26.789], [-2.831, 6.304, 26.793], [-8.444, 4.738, 26.792], [-4.805, 8.279, 26.79], [-10.408, 6.71, 26.799], [-6.757, 10.266, 26.797], [-7.603, 7.487, 26.811], [1.124, 2.361, 26.803], [-8.722, 12.236, 26.797], [-9.579, 9.474, 26.792], [-1.682, 1.575, 26.789], [1.96, 5.123, 26.807]]}, "structure_relaxed_in_r2scan": {"lattice_angstrom": [[4.501, 6.324, 0.0], [-13.502, 6.324, 0.0], [1.313, 1.244, 47.154]], "species": ["Re", "Re", "Re", "Re", "Re", "Re", "Re", "Re", "Re", "Re", "Re", "Re", "Re", "Re", "Re", "Re", "Re", "Re", "Re", "Re", "Re", "Re", "Re", "Re", "Re", "Re", "Re", "Re", "Re", "Re", "Re", "Re", "Se", "Se", "Te", "Te", "Te", "Te", "Cd", "Cd", "Cd", "Cd", "Cd", "Se", "Se", "Cd", "Se", "Cd", "Se", "Cd", "Te", "Te", "Te", "Cd", "Cd", "Cd", "Te", "Cd", "Se", "Cd", "Se", "Cd", "Se", "Cd", "Se", "Cd", "Cd", "Te", "Cd", "Te", "Cd", "Te", "Cd", "Te", "Se", "Cd", "Se", "Cd", "Se", "Cd", "Se", "Cd", "Cd", "Te", "Cd", "Te", "Cd", "Te", "Cd", "Te", "Se", "Cd", "Se", "Cd", "Se", "Cd", "Se", "Cd", "Cd", "Te", "Cd", "Te", "Cd", "Te", "Cd", "Te", "Se", "Cd", "Se", "Cd", "Se", "Cd", "Se", "Cd", "Cd", "Cd", "Cd", "Te", "Cd", "Te", "Te", "Te", "Cd", "Cd", "Se", "Se", "Se", "Se", "Cd", "Cd", "Cd", "Cd", "Cd", "Cd", "Te", "Te", "Te", "Te", "Se", "Se", "Re", "Re", "Re", "Re", "Re", "Re", "Re", "Re", "Re", "Re", "Re", "Re", "Re", "Re", "Re", "Re", "Re", "Re", "Re", "Re", "Re", "Re", "Re", "Re", "Re", "Re", "Re", "Re", "Re", "Re", "Re", "Re", "Re", "Re", "Re", "Re", "Re", "Re", "Re", "Re", "Re", "Re", "Re", "Re", "Re", "Re", "Re", "Re", "Re", "Re", "Re", "Re", "Re", "Re", "Re", "Re", "Re", "Re", "Re", "Re", "Re", "Re", "Re", "Re", "Re", "Re", "Re", "Re", "Re", "Re", "Re", "Re", "Re", "Re", "Re", "Re", "Re", "Re", "Re", "Re", "Re", "Re", "Re", "Re", "Re", "Re", "Re", "Re", "Re", "Re", "Re", "Re", "Re", "Re", "Re", "Re"], "cartesian_positions_angstrom": [[-0.102, 6.989, -18.16], [-2.936, 6.203, -18.154], [-1.762, 1.467, -18.119], [-5.751, 5.394, -18.108], [-10.492, 6.612, -18.09], [-4.906, 8.18, -18.134], [-8.8, 12.122, -18.147], [-2.076, 8.971, -18.104], [1.841, 5.013, -18.155], [-9.671, 9.366, -18.104], [-6.857, 10.146, -18.113], [-7.699, 7.398, -18.104], [-0.97, 4.219, -18.101], [-3.727, 3.416, -18.118], [-8.508, 4.619, -18.095], [1.052, 2.245, -18.116], [-3.256, 7.836, -16.103], [-0.469, 8.568, -16.096], [-0.225, 1.084, -16.114], [-4.062, 5.062, -16.101], [1.486, 6.67, -16.107], [-8.002, 9.001, -16.049], [-11.716, 5.461, -16.058], [-8.928, 6.197, -16.075], [0.734, 3.911, -16.081], [-10.042, 10.946, -16.088], [-1.341, 5.804, -16.067], [-6.073, 7.052, -16.067], [-5.291, 9.729, -16.053], [-10.888, 8.311, -15.95], [-6.907, 4.242, -15.949], [-2.156, 3.115, -15.923], [-2.575, 4.782, -14.09], [2.231, 3.608, -14.052], [-1.982, 8.618, -13.8], [-10.528, 6.691, -13.819], [-6.484, 8.615, -13.789], [-1.753, 1.42, -13.756], [-8.749, 11.682, -13.681], [0.221, 5.917, -13.676], [-8.54, 4.57, -13.664], [-5.472, 5.619, -13.652], [-2.286, 3.423, -11.512], [0.015, 4.849, -11.221], [-4.629, 4.802, -11.183], [2.253, 3.38, -11.278], [-8.93, 11.035, -11.118], [-6.711, 9.58, -11.058], [-8.908, 4.56, -10.997], [-6.659, 3.138, -10.969], [-2.26, 1.699, -9.173], [-11.251, 7.923, -9.102], [-6.767, 7.841, -8.9], [-4.554, 6.133, -8.896], [-9.03, 6.215, -8.928], [0.117, 6.195, -8.917], [-2.237, 7.721, -8.851], [4.456, 6.308, -8.97], [-9.026, 4.726, -6.713], [-6.791, 9.625, -6.724], [-4.505, 4.668, -6.684], [-6.783, 3.266, -6.743], [-9.022, 11.103, -6.764], [2.28, 3.233, -6.785], [0.035, 4.699, -6.717], [-2.226, 3.227, -6.798], [-9.002, 6.213, -4.5], [-6.751, 7.905, -4.5], [-4.501, 6.213, -4.5], [-2.25, 7.905, -4.5], [-9.002, 12.537, -4.5], [-11.252, 7.905, -4.5], [0.0, 6.213, -4.5], [-2.25, 1.58, -4.5], [-9.002, 4.744, -2.25], [-6.751, 9.598, -2.25], [-4.501, 4.744, -2.25], [-6.751, 3.273, -2.25], [-9.002, 11.068, -2.25], [2.25, 3.273, -2.25], [0.0, 4.744, -2.25], [-2.25, 3.273, -2.25], [-9.002, 6.213, 0.0], [-6.751, 7.905, 0.0], [-4.501, 6.213, 0.0], [-2.25, 7.905, 0.0], [-9.002, 12.537, 0.0], [-11.252, 7.905, 0.0], [0.0, 6.213, 0.0], [-2.25, 1.58, 0.0], [-9.002, 4.744, 2.25], [-6.751, 9.598, 2.25], [-4.501, 4.744, 2.25], [-6.751, 3.273, 2.25], [-9.002, 11.068, 2.25], [2.25, 3.273, 2.25], [0.0, 4.744, 2.25], [-2.25, 3.273, 2.25], [-9.002, 6.213, 4.5], [-6.751, 7.905, 4.5], [-4.501, 6.213, 4.5], [-2.25, 7.905, 4.5], [-9.002, 12.537, 4.5], [-11.252, 7.905, 4.5], [0.0, 6.213, 4.5], [-2.25, 1.58, 4.5], [-9.03, 4.786, 6.768], [-6.729, 9.56, 6.788], [-4.525, 4.73, 6.713], [-6.797, 3.315, 6.712], [-8.97, 11.032, 6.71], [2.273, 3.236, 6.787], [-0.009, 4.675, 6.684], [-2.283, 3.263, 6.748], [-9.067, 6.332, 8.967], [-4.54, 6.233, 8.918], [-8.877, 12.544, 8.895], [-2.238, 1.426, 8.883], [-0.044, 6.143, 8.89], [-2.267, 7.851, 8.886], [-6.763, 7.937, 9.112], [-11.27, 8.06, 9.162], [-6.739, 3.33, 10.977], [-2.178, 3.176, 11.006], [-4.418, 4.605, 11.015], [-8.985, 4.728, 11.119], [-8.972, 11.197, 11.187], [-0.15, 4.852, 11.202], [-6.765, 9.646, 11.369], [2.199, 3.535, 11.468], [-13.166, 6.15, 13.522], [-1.123, 5.762, 13.62], [-3.968, 4.854, 13.652], [-8.589, 5.363, 13.658], [-6.045, 7.056, 13.728], [-10.726, 8.053, 13.694], [-1.991, 8.986, 13.808], [-1.78, 2.107, 13.799], [1.816, 5.077, 14.17], [-6.813, 10.312, 14.134], [3.214, 6.332, 15.854], [2.315, 3.38, 15.923], [-6.398, 8.571, 15.932], [-1.58, 7.409, 16.012], [-2.456, 4.71, 16.036], [-4.479, 6.647, 16.025], [-3.555, 9.451, 16.031], [-5.289, 3.863, 16.026], [-7.21, 5.917, 16.034], [-12.012, 7.113, 16.061], [-8.41, 10.673, 16.066], [0.323, 5.53, 16.085], [-10.059, 5.076, 16.076], [-9.251, 7.822, 16.066], [-3.332, 1.991, 16.061], [-0.502, 2.791, 16.083], [-4.817, 8.303, 18.068], [-5.612, 5.528, 18.091], [-9.577, 9.472, 18.083], [-1.688, 1.575, 18.058], [1.982, 5.138, 18.044], [-2.82, 6.312, 18.07], [-7.596, 7.495, 18.082], [-1.997, 9.097, 18.075], [-8.743, 12.259, 18.097], [1.131, 2.374, 18.098], [-10.42, 6.715, 18.111], [-8.45, 4.742, 18.115], [-6.787, 10.25, 18.076], [-3.66, 3.556, 18.106], [-0.834, 4.34, 18.136], [-0.015, 7.143, 18.137], [-2.455, 4.678, 20.356], [-3.29, 1.916, 20.334], [0.385, 5.467, 20.325], [-4.422, 6.651, 20.338], [-5.284, 3.881, 20.351], [-1.612, 7.437, 20.352], [-7.252, 5.856, 20.346], [-3.582, 9.4, 20.336], [-9.206, 7.843, 20.338], [-10.054, 5.06, 20.346], [-6.398, 8.621, 20.351], [2.328, 3.5, 20.339], [-12.034, 7.033, 20.346], [-8.36, 10.599, 20.326], [-0.488, 2.688, 20.342], [3.168, 6.263, 20.344], [-3.662, 3.567, 22.448], [-0.002, 7.129, 22.437], [-0.843, 4.366, 22.438], [-5.638, 5.536, 22.44], [-1.974, 9.099, 22.454], [-2.826, 6.339, 22.455], [-8.45, 4.747, 22.44], [-4.79, 8.309, 22.447], [-10.415, 6.722, 22.445], [-6.762, 10.28, 22.45], [-7.596, 7.52, 22.448], [1.128, 2.387, 22.442], [-8.724, 12.264, 22.442], [-9.565, 9.489, 22.449], [-1.685, 1.586, 22.453], [1.968, 5.144, 22.452], [-2.447, 4.669, 24.673], [-3.294, 1.907, 24.681], [0.366, 5.458, 24.663], [-4.422, 6.64, 24.677], [-5.267, 3.879, 24.668], [-1.604, 7.435, 24.676], [-7.238, 5.852, 24.685], [-3.583, 9.412, 24.682], [-9.2, 7.834, 24.671], [-10.047, 5.066, 24.685], [-6.394, 8.615, 24.68], [2.336, 3.489, 24.677], [-12.011, 7.047, 24.68], [-8.358, 10.597, 24.673], [-0.48, 2.696, 24.662], [3.185, 6.252, 24.682], [-3.656, 3.569, 26.782], [0.008, 7.118, 26.768], [-0.844, 4.362, 26.766], [-5.635, 5.535, 26.772], [-1.966, 9.098, 26.776], [-2.833, 6.332, 26.784], [-8.437, 4.758, 26.788], [-4.784, 8.301, 26.78], [-10.397, 6.727, 26.776], [-6.762, 10.274, 26.786], [-7.606, 7.51, 26.801], [1.125, 2.39, 26.786], [-8.702, 12.262, 26.781], [-9.564, 9.487, 26.776], [-1.672, 1.594, 26.766], [1.96, 5.147, 26.791]]}}], "notes_on_the_results": {"notes": ["in cell 1 the two interfaces together are rich in the semiconductor's anions, as the search could choose among a face's endings and add atoms; a real contact with fewer to draw on could have another barrier", "at electron barriers under 0.14 eV the Fermi level is inside r²SCAN's own conduction band, whose electrons may hold the barrier up", "the search could add or remove atoms at the chemical potentials given, as if from a reservoir, and the interface energy includes what that gained; had the two crystals been their only source, with pure elements left over or the alloy's proportions shifted, the same cells would give 1.90 J/m², or less if those elements reacted in turn"]}, "run_times": ["structure search with the learned potential PET-MAD, 3 runs (101 to 236 atoms): 599 to 1,519 s each on 16 vCPUs (AMD EPYC).", "r²SCAN relaxation in our DFT code (101 atoms): 385 s on 16 vCPUs (Intel Xeon).", "r²SCAN single point in our DFT code (101 atoms): 816 s on 16 vCPUs (Intel Xeon).", "r²SCAN relaxation in our DFT code (236 atoms): 987 s on 60 vCPUs (Intel Xeon).", "r²SCAN single point in our DFT code (236 atoms): 563 s on 60 vCPUs (AMD EPYC)."]}